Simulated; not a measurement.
{"formula": "AgBi4Te7", "space_group": "P-3m1", "property": "relaxed structure and formation energy", "method": {"name": "r²SCAN+rVV10", "program": "dft", "known_error": "On layered crystals in our tests, it missed measured formation enthalpies by 0.08 eV per atom and volumes by 1.9% on average. Its competing phases and elements may have used any of our builds. Put on one zero, their energies agreed within 0.13 meV per atom in nine of ten, but about one magnetic run in fifty ended in another state."}, "notes": ["A learned potential took the relaxation's first steps, and DFT finished it. No distortion of lower symmetry was looked for, except any that an order of spins or orbitals brings, so the crystal may be unstable against one.", "The values with spin–orbit coupling rest on a further run, with no atom moved. All the others leave it out. In our tests on four compounds of Pb, formation energies lay 0.12 eV per atom below measured enthalpies on average without the coupling, and 0.03 below with it.", "The hull is built from a list of measured and predicted phases of these elements, in the same method. Most of those were relaxed by a learned potential and then loosely by DFT, which in a few left the potential's cell as it was.", "In our tests the cohesive energies of 22 transition metals missed by 0.4 eV per atom on average, and a compound carries its elements' errors in proportion.", "Without spin–orbit coupling, which lowers free atoms of Tl, Pb, Bi and Po, the cohesive energy is too high.", "The states at the Fermi level are averaged over about 0.1 eV.", "A label such as Bi1 counts that element's sites, in the structure's order.", "The formation energy is relative to fcc Ag, rhombohedral Bi and trigonal Te.", "Our list of phases has no other structure of this formula, so none was compared."], "structure": {"cell": {"a": 4.349, "c": 24.105}, "sites": [["Ag", "1a", 0, 0, 0], ["Bi", "2d", "1/3", "2/3", 0.1471], ["Bi", "2d", "1/3", "2/3", 0.4143], ["Te", "1b", 0, 0, 0.5], ["Te", "2c", 0, 0, 0.2203], ["Te", "2d", "1/3", "2/3", 0.6578], ["Te", "2d", "1/3", "2/3", 0.9351]], "relaxed_in": "r²SCAN+rVV10", "before_relaxation": {"source": "a calculated one from the Alexandria database", "space_group": "P-3m1", "cell": {"a": 4.407, "c": 24.225}, "sites": [["Ag", "1a", 0, 0, 0], ["Bi", "2d", "1/3", "2/3", 0.1481], ["Bi", "2d", "1/3", "2/3", 0.4145], ["Te", "1b", 0, 0, 0.5], ["Te", "2c", 0, 0, 0.2212], ["Te", "2d", "1/3", "2/3", 0.6578], ["Te", "2d", "1/3", "2/3", 0.9353]]}}, "values": {"formation_energy_eV_per_atom": -0.208, "energy_above_hull_meV_per_atom": 26, "cohesive_energy_eV_per_atom": 2.78, "band_gap_eV": 0.0, "states_at_fermi_level_per_eV_per_atom": 0.56, "unenhanced_sommerfeld_coefficient_mJ_per_K2_per_mol_of_atoms": 1.32, "density_g_per_cm3": 7.73, "volume_Å3_per_atom": 32.9, "magnetic_order": "none", "formation_energy_with_spin_orbit_eV_per_atom": -0.146, "band_gap_with_spin_orbit_eV": 0.0, "states_at_fermi_level_with_spin_orbit_per_eV_per_atom": 0.59, "dimensions_of_bonding": 2, "is_polar": false, "nearest_neighbours_Å": {"Ag–Te": 2.96, "Bi–Te": 3.05}, "neighbours": {"Ag": "6 Te at 2.96 Å [AgTe₆ octahedron, angles 85 to 95°]", "Bi1 and Bi2": "6 Te at 3.05 to 3.25 Å [BiTe₆ octahedron, angles 84 to 93°]", "Te1": "6 Bi at 3.25 Å", "Te2 and Te3": "3 Bi at 3.05 to 3.07 Å", "Te4": "3 Ag at 2.96 Å and 3 Bi at 3.20 Å"}, "lowest_mixture_of_other_formulas": [{"formula": "Bi2Te3", "space_group": "R-3m", "share_of_atoms": 0.833, "formation_energy_eV_per_atom": -0.268, "structure_is_from": "the Materials Project"}, {"formula": "Ag2Te", "space_group": "P2_1/c", "share_of_atoms": 0.125, "formation_energy_eV_per_atom": -0.081, "structure_is_from": "the Materials Project"}, {"formula": "Te", "share_of_atoms": 0.042}], "energy_above_that_mixture_meV_per_atom": 26}, "notes_on_the_results": {"notes": ["Through its 6 Te, Ag shares edges with 6 Ag and 6 Bi, and corners with 6 Bi. Through its 6 Te, Bi1 shares edges with 3 Ag and 6 Bi, and corners with 3 Ag. Through its 6 Te, Bi2 shares edges with 9 Bi, and corners with 3 Bi (Bi–Te–Bi 180°).", "The strongest bonds, judged by their lengths, form layers, and the shortest contact between those is Te–Te at 3.86 Å.", "The relaxed crystal is itself among the listed phases, one from Alexandria.", "No lower state came from starting with parallel spins.", "Its Fermi level lies about 0.2 eV below a gap of about 0.8 eV, with 1 hole between them for every 12 atoms."]}, "run_times": {"relaxation_and_ground_state": ["The learned potential PET-MAD, first guess at the structure, which DFT may not use (12 atoms): 13 s on 4 vCPUs (Intel Xeon).", "r²SCAN+rVV10 single point (12 atoms, 27 k-points, spin-polarised): 5 s on 16 vCPUs (AMD EPYC).", "r²SCAN+rVV10 single point, 3 runs (12 atoms, 144 k-points, light settings): from 12 s to 22 s (spin-polarised) on 4 vCPUs (Intel Xeon), summing to 55 s.", "r²SCAN+rVV10 relaxation, 2 runs (12 atoms): 9 s (144 k-points, 7 steps) and 16 s (288 k-points, 5 steps) on 16 vCPUs (AMD EPYC).", "r²SCAN+rVV10 single point with band energies (12 atoms, 144 k-points, bands at 77 k-points): 12 s on 16 vCPUs (AMD EPYC).", "r²SCAN+rVV10 single point with density of states (12 atoms, 98 k-points, 784-point k-mesh for the density of states): 9 s on 16 vCPUs (AMD EPYC 9R45).", "r²SCAN+rVV10+SOC single point with density of states (12 atoms, 98 k-points, 784-point k-mesh for the density of states): 5 s on one H100 GPU.", "Together these used 18 vCPU-minutes and 5 s of an H100."]}}